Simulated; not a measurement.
{"formula": "Bi4Cu3V2O14", "space_group": "P-1", "property": "altermagnetism and spin splitting", "method": {"name": "r²SCAN", "program": "dft", "known_error": "Its classing of a given order agreed with a second analysis for all 137 antiferromagnets in our tests, so it is as sure as the calculated order and structure."}, "notes": ["The values leave out spin–orbit coupling.", "The remaining notes are on the crystal's structure and ground state.", "r²SCAN can choose the wrong magnetic order, or give one to a crystal that really has none."], "caution": "The crystal's structure or ground state is in some doubt; see the notes after the results.", "structure": {"cell": {"a": 5.307, "b": 7.96, "c": 8.068, "alpha": 74.55, "beta": 89.72, "gamma": 70.67}, "sites": [["Bi", "2i", 0.1118, 0.7945, 0.6987], ["Bi", "2i", 0.4333, 0.1543, 0.639], ["Cu", "1a", 0, 0, 0], ["Cu", "2i", 0.3605, 0.2225, 0.0202], ["V", "2i", 0.255, 0.5722, 0.2487], ["O", "2i", 0.0082, 0.3431, 0.9035], ["O", "2i", 0.194, 0.6847, 0.4058], ["O", "2i", 0.2201, 0.0463, 0.1661], ["O", "2i", 0.2474, 0.9989, 0.5045], ["O", "2i", 0.2922, 0.9251, 0.8581], ["O", "2i", 0.3374, 0.3346, 0.3334], ["O", "2i", 0.4715, 0.3904, 0.8456]], "relaxed_in": "r²SCAN", "starting_structure": "a measured one from the Crystallography Open Database"}, "values": {"is_altermagnet": false, "largest_spin_moment_within_a_sphere_μB": 0.64}, "ground_state": {"method": "r²SCAN", "program": "dft", "energy_above_hull_meV_per_atom": 0, "magnetic_order": "antiferromagnetic"}, "notes_on_the_results": {"notes": ["In the calculated order, spins are parallel out to 3.04 Å, and opposed in all of the Cu1–Cu2 pairs at 3.29 Å and in all of the Cu2–Cu2 pairs at 3.46 Å. An element's sites are numbered as they come in the structure. The real crystal's pattern can be another.", "It isn't an altermagnet, since a translation takes one spin's atoms to the other's, which makes the two spins' bands the same at every k-point. None of the orders that were searched is one.", "The remaining notes are on the crystal's structure and ground state.", "Without a U, the gap in r²SCAN of a compound with moments on an open d shell can be several times too narrow."]}}